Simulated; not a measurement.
{"material": "amorphous Ge₃₉As₇Te₃₀Se₂₄", "family": "infrared chalcogenide glasses", "design": {"base": "Ge", "second": "As", "second_percent": 7, "third": "Te", "third_percent": 30, "fourth": "Se", "fourth_percent": 24}, "nominal_atomic_percent": {"As": 7.0, "Ge": 39.0, "Se": 24.0, "Te": 30.0}, "method": "One cell of this glass, which learned potentials quenched from the melt and DFT then relaxed. One cell's values scatter about the glass's. The melts were cooled under a load, which was chosen to bring six trial glasses near their measured densities. So fast a quench leaves more disorder than a real glass has, and the composition may really crystallise or unmix. VASP then calculated the cells in r²SCAN+rVV10 at one k-point, without spin. A cell counts as relaxed if no force is over 0.15 eV/Å. A learned potential proposes how the ions follow a strain or a field, and directions in which it slides are pinned. That can leave one cell's modulus a fifth too high. The moduli are Voigt's averages, an upper bound. Neighbours are counted within 0.4 Å of the sum of their covalent radii but not across four-membered rings, and their means are over the atoms. The mean bond length averages each kind of bond's median. The formation energy is from the elements' crystals and molecules, whose runs had their own cutoff and k-meshes, with no correction. The electrons' responses are plain r²SCAN's. The spectrum is of independent electrons on a finer mesh, with the empty bands raised by HSE06's shift. Tauc's line is fitted where α is 100,000 to 400,000 per cm. The index is at 1550 nm, from that spectrum alone. The index leaves out the defects' absorption, below the Tauc gap or under 0.25 eV in r²SCAN. A nearly gapless cell's index can be a fifth from the others'.", "check_against_measurements": {"summary": "Against measurements on chalcogenide films and glasses, this method's mean error, and its root-mean-square error in a change, were: density 3% low and 4% (32 cases, and 1 with no value); Young's modulus 14% low and 20% (32 cases); index 7% high and 11% (18 cases); dielectric constant κ 4% high and 24% (8 cases, and 2 with no value); Tauc gap 22% low and 29% (27 cases). Over amorphous materials of all sorts, they were 1% high and 2% for 50 bond lengths, and 1% high and 13% for 53 coordination numbers. Between like materials the Tauc gap did no better than predicting no change. There were too few cases to judge dielectric constant κ. No formation energy or thermal conductivity was compared.", "properties": {"density": {"bar": "met", "least_change_taken_as_resolved": "10%"}, "Young's modulus": {"bar": "missed, with an error in a change of 20%, against a bar of 13% and 44% for predicting no change", "least_change_taken_as_resolved": "22%"}, "refractive index": {"bar": "missed, with an error in a change of 11%, against a bar of 3.5% and 22% for predicting no change", "least_change_taken_as_resolved": "13%"}, "mean bond length": {"bar": "missed, with an error in a change of 2.7% among films, against a bar of 2% and 22% for predicting no change", "least_change_taken_as_resolved": "4%"}, "mean coordination number": {"bar": "missed, with an error in a change of 13% (15% among films), against a bar of 10% and 69% for predicting no change", "least_change_taken_as_resolved": "17%"}}, "failed": {"Tauc gap, between like materials": "an error in a change of 29%, against a bar of 9% and 24% for predicting no change"}}, "doubts": ["Its gap in r²SCAN is under 0.25 eV on the spectrum's finer mesh, and defect levels often inflate such a cell's ε∞, which here is 11.9."], "atoms_in_the_cell": {"As": 6, "Ge": 39, "Se": 24, "Te": 30}, "density_g_per_cm3": 5.076, "youngs_modulus_gpa": 26.837, "mean_coordination": 2.768, "mean_bond_length_angstrom": 2.567, "formation_energy_ev_per_atom": -0.039, "static_dielectric_constant": 20.524, "refractive_index": 3.826, "tauc_gap_ev": 0.733, "bulk_modulus_gpa": 19.744, "shear_modulus_gpa": 10.537, "electronic_dielectric_constant": 11.945, "hse06_gap_between_levels_at_gamma_ev": 0.657, "failures": [], "structure_from_the_learned_potential": {"cubic_cell_side_angstrom": 14.311, "positions_angstrom": {"As": [[0.968, 11.824, 8.259], [0.877, 5.966, 0.228], [12.06, 7.538, 1.155], [6.46, 0.881, 12.119], [9.872, 4.196, 13.969], [8.774, 11.338, 10.69]], "Ge": [[4.421, 7.191, 5.683], [8.109, 4.61, 4.12], [13.123, 3.272, 5.206], [3.576, 8.109, 2.868], [12.892, 11.961, 8.799], [10.359, 4.201, 7.526], [6.126, 9.996, 8.162], [11.948, 12.157, 2.039], [1.795, 13.234, 10.042], [4.082, 2.847, 0.186], [6.035, 13.085, 13.392], [4.341, 10.783, 4.312], [13.475, 5.653, 2.036], [2.708, 2.731, 8.176], [9.415, 13.374, 13.884], [2.155, 3.778, 3.451], [12.079, 8.897, 6.375], [1.403, 6.825, 11.572], [11.697, 8.537, 10.014], [7.206, 12.406, 5.616], [3.242, 5.2, 0.27], [2.635, 7.568, 8.775], [8.205, 10.081, 0.072], [0.896, 13.739, 6.565], [4.567, 13.237, 7.861], [11.377, 8.658, 3.209], [13.103, 13.462, 13.378], [6.085, 3.288, 3.276], [6.478, 2.522, 13.985], [3.585, 9.167, 13.48], [13.854, 0.91, 8.214], [11.223, 4.828, 11.919], [5.907, 3.698, 6.843], [8.942, 1.566, 5.769], [6.421, 6.824, 0.406], [0.263, 11.851, 4.862], [0.136, 3.071, 13.813], [9.893, 6.462, 0.661], [2.298, 14.122, 13.54]], "Se": [[3.997, 12.869, 0.343], [0.4, 0.596, 0.49], [7.523, 12.97, 0.948], [10.396, 7.709, 5.166], [3.185, 1.774, 12.531], [12.032, 14.12, 9.317], [12.796, 10.542, 10.723], [9.259, 2.043, 8.026], [4.481, 5.818, 2.181], [1.176, 1.254, 10.013], [1.22, 12.419, 12.216], [13.387, 11.339, 0.393], [3.164, 0.554, 6.712], [8.708, 7.781, 13.346], [6.49, 1.854, 5.347], [5.485, 12.941, 4.107], [10.118, 10.646, 2.599], [12.858, 7.548, 8.154], [12.895, 13.303, 3.831], [4.15, 13.174, 10.202], [1.936, 9.017, 10.482], [1.703, 5.515, 9.482], [11.09, 14.217, 1.029], [6.915, 13.481, 7.774]], "Te": [[10.452, 3.187, 4.31], [5.252, 2.882, 9.172], [12.619, 7.12, 12.019], [8.242, 6.838, 2.685], [3.602, 4.524, 5.809], [6.516, 10.757, 12.065], [2.169, 11.838, 3.06], [12.885, 2.854, 11.599], [1.506, 8.455, 0.942], [3.698, 1.682, 2.462], [9.374, 13.556, 4.755], [13.191, 3.442, 7.857], [7.743, 5.576, 6.571], [12.42, 3.418, 1.262], [5.241, 7.345, 8.408], [11.175, 11.221, 7.019], [0.712, 1.731, 4.333], [7.974, 2.161, 1.749], [7.484, 9.844, 5.84], [10.348, 11.152, 12.866], [4.23, 6.625, 12.591], [9.595, 5.168, 9.946], [1.951, 8.079, 6.33], [7.408, 4.624, 12.811], [9.069, 8.847, 9.854], [3.757, 10.908, 7.042], [5.38, 9.433, 1.286], [9.055, 0.723, 11.931], [13.953, 5.706, 4.617], [13.691, 9.263, 4.269]]}}, "structure_relaxed_by_dft": {"cubic_cell_side_angstrom": 14.335, "positions_angstrom": {"As": [[0.963, 11.762, 8.298], [0.707, 5.966, 0.123], [11.851, 7.485, 1.132], [6.506, 0.782, 12.138], [9.787, 4.222, 13.739], [9.022, 11.4, 10.947]], "Ge": [[4.729, 7.125, 5.977], [7.699, 4.833, 4.254], [13.133, 3.018, 4.804], [2.909, 8.915, 2.818], [12.918, 12.018, 8.77], [10.572, 4.282, 7.409], [6.215, 10.031, 8.327], [12.087, 12.216, 2.23], [1.768, 13.211, 10.048], [4.031, 2.894, 14.237], [6.094, 13.106, 13.501], [4.843, 10.602, 4.551], [13.386, 5.66, 2.014], [2.75, 2.779, 8.178], [9.411, 13.335, 14.188], [1.741, 3.273, 2.61], [12.251, 8.904, 6.281], [1.334, 6.526, 11.474], [11.796, 8.645, 9.987], [7.393, 12.532, 5.818], [3.049, 5.173, 0.337], [2.636, 7.612, 8.775], [8.102, 9.946, 0.167], [1.074, 13.64, 6.602], [4.694, 13.213, 8.008], [11.359, 8.658, 3.183], [13.052, 13.431, 13.451], [5.653, 3.444, 3.405], [6.452, 2.693, 13.801], [3.506, 9.083, 13.27], [13.887, 0.849, 8.043], [11.356, 5.007, 11.889], [5.947, 3.75, 7.075], [8.893, 1.751, 5.822], [6.045, 6.789, 0.804], [0.433, 11.739, 4.884], [0.125, 3.05, 13.914], [9.662, 6.427, 0.627], [2.267, 14.104, 13.496]], "Se": [[3.952, 12.663, 0.143], [0.389, 0.546, 0.474], [7.447, 13.023, 1.137], [10.516, 7.656, 5.177], [3.171, 1.65, 12.344], [12.002, 14.178, 9.131], [12.646, 10.754, 10.765], [9.405, 2.201, 8.065], [4.175, 5.779, 2.337], [1.114, 1.19, 9.928], [1.085, 12.426, 12.218], [13.445, 11.359, 0.518], [3.323, 0.494, 6.811], [8.48, 7.761, 13.368], [6.484, 1.928, 5.518], [5.595, 12.935, 4.344], [10.208, 10.748, 2.779], [13.11, 7.742, 8.158], [13.268, 13.398, 3.865], [4.125, 13.043, 10.335], [1.729, 8.863, 10.567], [1.736, 5.474, 9.254], [11.128, 14.231, 1.236], [7.078, 13.463, 8.035]], "Te": [[9.997, 3.495, 4.206], [5.256, 2.845, 9.363], [12.619, 7.347, 12.093], [8.141, 7.012, 2.764], [3.758, 4.564, 5.898], [6.67, 10.801, 12.169], [2.444, 11.61, 3.044], [13.103, 3.111, 11.541], [1.232, 8.538, 0.464], [3.729, 1.549, 2.089], [9.495, 13.752, 4.868], [13.338, 3.363, 7.58], [7.75, 5.654, 6.831], [12.44, 3.32, 1.357], [5.279, 7.399, 8.693], [11.374, 11.255, 6.85], [1.151, 1.716, 4.551], [7.738, 2.596, 1.692], [7.548, 9.913, 5.909], [10.372, 11.06, 13.224], [4.187, 6.5, 12.661], [9.918, 5.509, 9.79], [2.152, 8.163, 6.271], [7.62, 4.378, 12.2], [9.179, 8.919, 9.924], [3.837, 10.872, 7.139], [5.195, 9.384, 1.265], [9.1, 0.553, 12.134], [14.155, 5.513, 4.483], [13.765, 9.218, 4.067]]}}, "run_times": ["melt and quench on a learned NEP in LAMMPS, and an anneal on PET-MAD-S 1.6, 6 runs (99 to 101 atoms): 1,143 to 1,543 s each on 4 vCPUs (AMD EPYC).", "r²SCAN+rVV10 relaxation in VASP, 6 runs (99 to 101 atoms): 474 to 1,529 s each on 16 vCPUs (AMD EPYC).", "r²SCAN response to a field in VASP, 4 runs (99 to 101 atoms): 2,364 to 4,491 s each on 16 vCPUs (AMD EPYC).", "r²SCAN+rVV10 force constants in VASP, 4 runs (99 to 101 atoms): 542 to 998 s each on 16 vCPUs (AMD EPYC, Intel Xeon).", "r²SCAN+rVV10 elastic constants in VASP, 6 runs (99 to 101 atoms): 874 to 1,074 s each on 16 vCPUs (AMD EPYC).", "HSE06 levels in VASP, 4 runs (99 to 101 atoms): 194 to 304 s each on 16 vCPUs (AMD EPYC).", "r²SCAN optical spectrum in VASP, 4 runs (99 to 101 atoms): 551 to 875 s each on 16 vCPUs (AMD EPYC)."]}